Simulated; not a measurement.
{"property": "XPS core-level shifts at a defect", "host": "bixbyite In₂O₃", "formula": "In2O3", "space_group": "Ia-3", "defect": "S on a site of O", "symbol": "S_O(0)", "charge": 0, "series": ["Core-level shifts of the host's atoms around a guest on a site of O in bixbyite In₂O₃"], "method": "Every value is calculated by DFT, and not measured, in the plane-wave PAW program VASP 6.6.1. The cell has 160 sites, on a lattice from r²SCAN in our DFT code, with one mean-value k-point, a cutoff of 410 eV and the PAW files In_d, O and S_GW. The start is the lowest state of this charge in an earlier search of many sites, shapes and spins, in r²SCAN and HSE06. Its relaxation is in the meta-GGA r²SCAN, as a closed shell. That state's bonds, charges and core levels are used to choose at most three atoms, within 5.5 Å of the defect. On that structure, r²SCAN, the screened hybrid HSE06 and the GGA PBEsol give each one's binding energy as the difference of two total energies (ΔSCF), without and with a whole core hole. Its electron leaves the cell, the valence electrons relax, and the atoms and the other core electrons are held. The hole has no spin, and there is no spin–orbit coupling. Such an energy holds a constant of the PAW file, so only its shift is given, from a reference in the same supercell. Our own code aligns each cell with the perfect one by its far atoms' core levels, and takes out the potential of a charged defect's images, as Kumagai and Oba's point charges (Phys. Rev. B 89, 195205) in the crystal's calculated static permittivity. Bader charges are from critic2, with the smooth valence density summed in the whole density's basins, so they can differ from all-electron ones. The warm-ups start from neutral atoms' density, which in a charged cell draws a harmless warning from VASP's mixer (BRMIX).", "definitions": "A positive shift is to a higher binding energy. It's that between two peaks of one sample, with one Fermi level, in the limit of few defects. A defect that moves the Fermi level also moves all the peaks together, which isn't counted. A charged defect's own potential is counted, with no screening by free carriers or by a nearby defect of the other sign. The initial-state part is from the Kohn–Sham core level in the ground state, and the screening part is the rest, which is negative where the electrons screen the hole better than at the reference. The final state is the one that an SCF with a closed shell reached, and there are no satellites, widths or intensities. Few atoms lie beside a dilute defect, so a shift doesn't show that its peak could be seen. A small v is a vacancy.", "lab_check": "This method missed its lab check, whose mark was a mean miss of 25%. On 36 shifts of a host's atom with one or two known bonds changed, r²SCAN's mean miss was 0.63 eV, or 56% of the measured shifts' mean size (59% in HSE06 and 52% in PBEsol). Of the 34 that were measured at 0.3 eV or more, it gave 33 the right sign and 1 almost no shift, but it gave the smaller shift of Si–H in silicon the wrong sign. All are lines of O, C, Si, Ge or As, so no metal's line was checked, and none was measured at a lone defect in a bulk crystal. They are of the same bond at a surface, at an interface or in a film, where its strain, screening and charge differ. Our shift was too large in 13 of the 14 where our defect was charged (mostly O–H), and too small in 15 of the 22 where it was neutral. On 6 shifts between two forms of a guest, mostly in heavily doped or implanted samples, r²SCAN's mean miss was 2.55 eV (89%), with every sign right. Most of that miss is from two shifts in SiO₂ between forms of opposite charge, which it made about 2.5 times too large.", "known_error": "In our tests in r²SCAN, a cell about twice as large moved 35 shifts at 16 charged defects by a mean 0.02 eV (1.5% of their mean size) and at most 0.08, and 12 shifts at 6 neutral ones by a mean 0.04 eV (6%) and at most 0.15, at a deep defect in silicon. A cutoff of 600 eV with harder PAW files for the light elements moved 20 shifts by a mean 0.01 eV (0.7%). Like atoms' core levels in the perfect cells differ by up to 0.04 eV, and mostly by under 0.01, so a shift of under 0.1 eV means little. Searching 61 defects again, with three times the random moves, found a lower state at 7 of their 183 stable charges (4%).", "notes": ["S's own line isn't given, as this defect is the reference for S's other forms in this crystal."], "lines": [{"line": "In 3d", "atom": "In5", "which": "the In whose bonds the defect changes most, or one of several such, which is on or near a site of its own, 2.5 Å from the nearest part of the defect", "neighbours_in_r²SCAN": "5 O at 2.10 to 2.29 Å and 1 S at 2.49 Å", "Bader_charge_in_r²SCAN_e": 1.85, "against": "the line of In on the same kind of site in the perfect crystal", "shift_eV": {"r²SCAN": 0.11, "HSE06": 0.1, "PBEsol": 0.1}, "shift_from_the_mean_line_of_all_its_sites_eV": {"r²SCAN": 0.12, "HSE06": 0.12, "PBEsol": 0.11}, "agreement_between_methods": "The three methods don't settle the sign, as at least one is within 0.1 eV of zero. They span 0.01 eV, or 10% of their mean size.", "parts_in_r²SCAN_eV": {"initial_state": 0.25, "screening": -0.14}, "alignment_and_images_included_in_r²SCAN_eV": 0.08, "reference_sites_in_r²SCAN": [{"share": 0.25, "neighbours": "6 O at 2.18 Å", "Bader_charge_e": 1.94, "shift_from_the_mean_eV": -0.04}, {"is_this_atom's": true, "share": 0.75, "neighbours": "6 O at 2.13 to 2.23 Å", "Bader_charge_e": 1.93, "shift_from_the_mean_eV": 0.01}]}, {"line": "O 1s", "atom": "O17", "which": "of the O at and around the defect, the one with the largest initial-state shift, which is on or near a site of its own, 4.3 Å from the nearest part of the defect", "neighbours_in_r²SCAN": "4 In at 2.11 to 2.25 Å", "Bader_charge_in_r²SCAN_e": -1.28, "against": "the line of O in the perfect crystal", "shift_eV": {"r²SCAN": 0.26, "HSE06": 0.26, "PBEsol": 0.24}, "agreement_between_methods": "The three methods agree on the sign. They span 0.02 eV, or 8% of their mean size.", "parts_in_r²SCAN_eV": {"initial_state": 0.21, "screening": 0.05}, "alignment_and_images_included_in_r²SCAN_eV": 0.08, "reference_sites_in_r²SCAN": [{"neighbours": "4 In at 2.13 to 2.23 Å", "Bader_charge_e": -1.29}]}, {"line": "O 1s", "atom": "O6", "which": "of the O at and around the defect, the one with the largest negative initial-state shift, which is on or near a site of its own, 2.9 Å from the nearest part of the defect", "neighbours_in_r²SCAN": "4 In at 2.15 to 2.23 Å", "Bader_charge_in_r²SCAN_e": -1.28, "against": "the line of O in the perfect crystal", "shift_eV": {"r²SCAN": -0.23, "HSE06": -0.22, "PBEsol": -0.19}, "agreement_between_methods": "The three methods agree on the sign. They span 0.04 eV, or 19% of their mean size.", "parts_in_r²SCAN_eV": {"initial_state": -0.17, "screening": -0.06}, "alignment_and_images_included_in_r²SCAN_eV": 0.08, "reference_sites_in_r²SCAN": [{"neighbours": "4 In at 2.13 to 2.23 Å", "Bader_charge_e": -1.29}]}], "structure_in_r²SCAN": {"shape": "One S lies on a 4-fold site of O, with 4 In at 2.35 to 2.49 Å and 4 O at 2.85 to 3.01 Å.", "largest_force_eV_per_Å": 0.02, "triplet_above_the_closed_shell_at_this_structure_and_k_point_eV": 2.15, "nearest_and_most_shifted_atoms": {"columns": "atom, x, y and z (Å from the defect's middle), Bader charge (e), and initial-state shift (eV; In 3d and O 1s) from its own site in the perfect crystal, or for one of the defect's own atoms from its reference", "rows": ["S1 0.000 0.000 0.000 -0.95 –", "In2 0.964 -1.065 1.860 +1.83 +0.21", "In3 0.869 1.750 -1.431 +1.86 +0.24", "In4 -1.853 -0.659 -1.439 +1.85 +0.20", "In5 -1.382 1.624 1.287 +1.85 +0.25", "O6 1.889 -2.130 0.138 -1.28 -0.17", "O7 -0.513 0.658 -2.798 -1.29 -0.08", "O8 -0.556 0.250 2.926 -1.29 -0.15", "O9 -2.934 0.650 0.126 -1.29 -0.12", "O10 -0.573 2.978 -0.331 -1.28 -0.02", "O11 -0.604 -2.150 -2.305 -1.28 -0.02", "O12 2.301 0.298 -2.303 -1.29 -0.09", "O13 2.233 0.629 2.444 -1.28 +0.05", "O14 2.205 2.603 0.126 -1.29 -0.03", "O15 -2.846 -2.151 -0.321 -1.28 +0.05", "O16 -0.482 -2.567 2.455 -1.29 +0.05", "O17 -3.326 0.220 -2.667 -1.28 +0.21", "O18 2.363 -2.206 2.945 -1.28 +0.18", "O19 1.880 3.105 -2.665 -1.28 +0.20"]}, "primitive_cell_Å": ["5.0785 5.0785 5.0785", "5.0785 -5.0785 -5.0785", "-5.0785 5.0785 -5.0785"], "supercell_matrix": [[-1, 1, 0], [-1, -1, -2], [-1, -2, -1]], "nearest_image_Å": 14.4}, "run_times": ["r²SCAN relaxation in VASP, with core levels and a triplet's single point (160 atoms): 1,101 s on 16 vCPUs (AMD EPYC).", "r²SCAN relaxation of the perfect cell in VASP, with core levels and Bader charges (160 atoms): 545 s on 16 vCPUs (AMD EPYC).", "r²SCAN single point in VASP, and its Bader charges in critic2, 2 runs (160 atoms): 672 to 965 s each on 16 vCPUs (AMD EPYC).", "r²SCAN single points without a core hole and with each, in VASP, from a semilocal warm-up, 3 runs (160 atoms): 1,473 to 2,514 s each on 16 vCPUs (AMD EPYC).", "HSE06 single point without a core hole, in VASP, from a semilocal warm-up, 2 runs (160 atoms): 1,614 to 2,265 s each on 16 vCPUs (Intel Xeon).", "HSE06 single point with a core hole, in VASP, from a semilocal warm-up, 6 runs (160 atoms): 1,408 to 2,935 s each on 16 vCPUs (AMD EPYC, Intel Xeon).", "PBEsol single points without a core hole and with each, in VASP, from a semilocal warm-up, 3 runs (160 atoms): 446 to 1,126 s each on 16 vCPUs (AMD EPYC, Intel Xeon).", "PBEsol single point without a core hole, in VASP, from a semilocal warm-up (160 atoms): 215 s on 16 vCPUs (AMD EPYC)."]}